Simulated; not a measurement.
{"formula": "ZrFeRh4Zn2", "space_group": "P4/mmm", "property": "Bader charges", "method": {"name": "r²SCAN, with Bader's analysis of the density", "program": "our DFT code", "known_error": "In our tests on over 100 crystals, our DFT code's and VASP's mean charges of an element differed by 0.01 e in the median, and by about 0.3 e at most, in perchlorates, where our DFT code's match a calculation with all the electrons."}, "notes": ["Sites are numbered by element in the order of the structure's list, and are given only where an element's atoms differ by 0.05 e or more.", "A Bader charge is not an oxidation state: in a salt it's usually smaller, and in an alloy it also counts how the atoms share the space.", "Our own script averages the atoms' charges, and gives any maximum of the density on a bond between two like atoms of a non-metal or metalloid to those atoms.", "Electrons between the atoms, as in an electride, count as an atom's unless the density has a maximum there.", "The remaining notes are on the crystal's structure and ground state.", "r²SCAN can give a metal moments that are too large, or that the real one lacks, and can choose the wrong order."], "structure": {"cell": {"a": 4.308, "c": 6.153}, "sites": [["Zr", "1a", 0, 0, 0], ["Fe", "1d", 0.5, 0.5, 0.5], ["Rh", "4i", 0, 0.5, 0.2635], ["Zn", "1b", 0, 0, 0.5], ["Zn", "1c", 0.5, 0.5, 0]], "relaxed_in": "r²SCAN", "starting_structure": "a calculated one from the Open Quantum Materials Database"}, "values": {"mean_charges_e": {"Zr": 1.71, "Fe": 0.72, "Rh": -0.76, "Zn": 0.31}, "charges_of_unlike_sites_e": {"Zn1": 0.37, "Zn2": 0.25}, "mean_basin_volumes_Å3": {"Zr": 11.9, "Fe": 10.5, "Rh": 17.3, "Zn": 11.3}}, "ground_state": {"method": "r²SCAN", "program": "our DFT code", "energy_above_hull_meV_per_atom": 0, "magnetic_order": "ferromagnetic"}, "run_times": {"this_property": ["Our DFT code, r²SCAN single point with Bader charges (8 atoms, 768 k-points, spin-polarised): 96 s on 4 vCPUs (AMD EPYC)."]}}